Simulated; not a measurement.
{"material": "amorphous SiO₂/largely crystalline HfO₂ with an oxide layer of 75% Ti and 25% Ce", "family": "dipole layers between amorphous silica and largely crystalline hafnia", "design": {"dopant": "Ti", "codopant": "Ce", "share": 25}, "added_cations_1e14_per_cm2": {"Ce": 1.81, "Ti": 5.44}, "method": "Learned potentials made this structure. NEP89 quenched the two films, and PET-MAD relaxed them, and then, with every mass set to 25 u, melted the middle of the stack at 5000 K, held it at 3200 K for 4.5 ps, cooled it to 1400 K in 9 ps and then to 100 K, and relaxed it. r²SCAN at 500 eV (PAW, Γ point, dipole correction) then relaxed it for up to 12 steps, towards 0.12 eV/Å. Atoms tagged 0 stayed where the potentials put them, and those tagged 2 moved as one body. The undoped stacks' and crystalline oxides' values were calculated beforehand in the DFT code, with the same PAW files. A threshold shift is the vacuum step of a blank, which is the same stack with a layer of HfO₂, less this stack's.", "check_against_measurements": "This method missed its check: for six elements, differences between mean shifts were 0.32 V off, where 0.25 was allowed and predicting no change gives 0.44. That supports a large change's direction, and not its size. The other quantities are unchecked. No measured shift was compared for Ce. Measured with Ti alone, in other stacks: about +0.25 V for 1 nm of its oxide (Maeng et al., Applied Physics Letters 96, 082905, 2010).", "limits": "There is no silicon channel, gate metal or fixed charge, and the layer was put at the interface by hand. The potentials have no explicit long-range electrostatics. PET-MAD's energies favour large dipoles more than r²SCAN's do, so it probably exaggerates differences between layers. The slab's free faces can set its gap. The melt's height is fixed by an assumed volume for each oxide, which the added thickness mostly repeats.", "note": "This is one small glass. Its step scatters from glass to glass by 0.6 to 1.2 V, depending on the layer, so only the mean of many is a prediction. A state's shares are as the DFT code divides it among the atoms, and another division would give other shares.", "zero_of_the_shifts": "The blank only adds HfO₂ to HfO₂, which should shift nothing, yet its vacuum step lies 0.26 ± 0.05 V from that of the stack with no layer, for an unknown cause. So the zero of these shifts is unsure by about that much, and those from the blank were mostly more negative than the measured ones.", "threshold_shift_of_all_cells_V": {"mean": -0.278, "standard_error": 0.061, "cells": 122, "mean_from_the_stack_with_no_layer": -0.015}, "r2SCAN": {"vacuum_step_hafnia_less_silica_eV": -1.432, "slab_gap_eV": 1.739, "highest_filled_state_shares": {"Si": 0.0, "O": 0.94, "Hf": 0.05, "Ti": 0.01, "Ce": 0.0}, "lowest_empty_state_shares": {"Si": 0.0, "O": 0.03, "Hf": 0.0, "Ti": 0.0, "Ce": 0.97}, "threshold_shift_V": -0.041, "largest_force_left_eV_per_angstrom": 0.059, "dopants": {"Ce": {"effective_coordination_number": 5.06, "oxygen_bond_angstrom": 2.195, "share_of_its_oxygens_on_Si": 0.09, "share_of_its_oxygens_on_Hf": 0.82}, "Ti": {"effective_coordination_number": 4.33, "oxygen_bond_angstrom": 1.875, "share_of_its_oxygens_on_Si": 0.16, "share_of_its_oxygens_on_Hf": 0.76}}, "Si_O_Si_bridges": 44, "oxygens_on_one_Si": 8, "O_O_bonds": 0}, "structure_from_the_learned_potentials": {"cell_angstrom": [10.5, 10.5, 29.0], "elements": "Si Si O O O O O Si O O Si O O O Si O O O Si O O Si Si O O O O Si O O O O Si O Si O Si O Si O O O O O Si O Si Si Si O O Si Si O O O O O O Si O O O O O Si O Si Si O Si O O O O Hf O Hf Hf Hf O O O O O O Hf Hf Hf O O O Hf Hf Hf O O O O O Hf O O O O Hf Hf O O Hf O Hf O O O Hf Hf O O O Hf Hf O O Hf O Hf Hf O Hf O Hf O O O O O O O O O O O O O O Ti Ti O Ce O Ti O O Ti O O O O O O Ti O O Ti O Ce O", "tags": "000111010100000011001001000110110001111011011111100000000101101100010110222122122112112112122112112122221111222212121212121111222122111111112222111111111111111111111111", "positions_angstrom": [[7.484, 8.54, 6.173], [7.099, 0.85, 6.162], [1.597, 6.34, 5.831], [6.344, 1.849, 11.692], [1.016, 9.066, 14.243], [5.906, 9.863, 12.282], [4.735, 9.194, 8.84], [5.141, 9.695, 13.723], [6.748, 2.186, 5.295], [0.367, 0.578, 10.932], [2.865, 2.581, 6.298], [6.34, 3.605, 7.406], [8.898, 7.745, 6.22], [1.711, 3.65, 5.861], [1.023, 4.974, 6.472], [5.766, 0.5, 7.061], [4.398, 2.851, 16.498], [1.721, 4.038, 14.102], [5.43, 6.338, 5.937], [4.28, 2.982, 5.658], [3.818, 1.884, 12.624], [6.027, 9.98, 8.312], [9.657, 0.68, 7.992], [7.88, 4.414, 11.793], [5.428, 6.012, 7.552], [2.886, 7.628, 7.788], [1.308, 4.886, 8.074], [4.73, 5.132, 10.495], [1.538, 6.288, 10.275], [9.919, 5.189, 6.281], [6.568, 0.138, 9.688], [2.078, 7.428, 12.499], [6.574, 5.019, 8.189], [10.076, 2.051, 8.786], [5.82, 3.424, 5.865], [1.751, 2.734, 10.172], [6.767, 0.333, 11.287], [4.875, 4.103, 11.758], [2.62, 7.23, 10.998], [6.456, 7.503, 5.507], [4.307, 2.094, 10.088], [9.768, 5.048, 9.847], [7.07, 8.876, 7.721], [10.197, 5.481, 12.386], [2.419, 8.266, 13.855], [6.19, 5.072, 9.757], [9.416, 4.486, 11.317], [4.869, 2.467, 11.558], [9.639, 9.993, 10.799], [3.097, 2.569, 7.897], [2.08, 8.963, 5.702], [1.762, 10.338, 6.532], [2.645, 7.499, 6.183], [8.332, 1.097, 7.182], [2.472, 10.2, 7.976], [7.482, 9.965, 5.361], [10.321, 6.966, 8.231], [2.627, 8.643, 10.203], [4.007, 6.961, 5.494], [0.518, 5.817, 9.153], [4.122, 6.56, 10.971], [2.395, 1.121, 5.777], [9.436, 10.012, 9.147], [3.61, 4.521, 9.51], [0.201, 0.15, 6.861], [9.241, 6.435, 7.11], [7.943, 5.784, 7.801], [0.294, 2.068, 10.289], [3.154, 8.936, 8.71], [9.845, 8.618, 11.629], [3.137, 2.983, 9.407], [5.884, 4.93, 5.209], [5.736, 4.232, 21.775], [5.738, 7.732, 21.768], [8.264, 0.738, 21.969], [0.659, 7.648, 19.606], [8.261, 7.737, 21.966], [4.48, 0.732, 23.352], [2.868, 2.408, 17.897], [9.729, 4.234, 23.364], [3.01, 7.729, 21.959], [1.145, 3.422, 17.558], [1.473, 5.905, 20.187], [0.489, 0.745, 21.77], [1.356, 2.442, 20.088], [6.915, 9.809, 16.394], [4.481, 4.23, 23.357], [8.028, 5.867, 18.362], [9.603, 7.632, 13.423], [5.77, 2.484, 23.732], [4.301, 0.585, 17.746], [0.485, 4.232, 21.781], [9.73, 7.735, 23.353], [4.827, 4.357, 19.827], [0.742, 4.215, 19.3], [3.33, 2.478, 23.786], [10.068, 10.004, 16.95], [1.745, 0.619, 18.128], [0.521, 9.487, 23.715], [7.078, 2.672, 16.739], [1.898, 9.483, 22.248], [0.488, 7.731, 21.77], [3.014, 0.735, 21.961], [3.331, 9.48, 23.773], [7.172, 6.274, 20.1], [0.415, 0.616, 19.677], [5.819, 1.03, 16.503], [9.226, 1.409, 18.912], [8.58, 5.99, 23.785], [9.733, 0.736, 23.355], [5.74, 0.742, 21.773], [1.894, 2.482, 22.26], [2.117, 1.559, 15.624], [5.769, 9.483, 23.719], [4.254, 5.636, 16.664], [7.146, 5.985, 22.257], [1.192, 10.305, 15.908], [8.261, 4.235, 21.978], [2.896, 7.19, 14.958], [3.331, 5.985, 23.783], [5.74, 7.817, 19.595], [7.148, 9.487, 22.256], [3.048, 4.149, 18.942], [7.012, 9.463, 20.131], [3.134, 9.516, 18.444], [6.333, 4.401, 18.422], [4.478, 7.73, 23.347], [1.893, 5.979, 22.26], [8.582, 9.486, 23.784], [5.854, 4.469, 16.357], [0.52, 5.987, 23.731], [7.146, 2.486, 22.262], [4.536, 9.616, 19.918], [8.945, 4.066, 14.401], [4.514, 6.256, 19.895], [1.81, 9.469, 20.097], [6.725, 0.888, 18.4], [9.98, 2.972, 11.355], [4.313, 2.175, 19.683], [9.878, 6.544, 18.587], [8.582, 2.485, 23.791], [5.769, 5.984, 23.724], [0.522, 2.482, 23.734], [3.01, 4.231, 21.975], [2.069, 7.622, 18.147], [7.262, 7.785, 17.969], [7.112, 8.03, 15.709], [7.506, 4.805, 13.549], [8.627, 8.513, 14.928], [8.332, 9.755, 18.229], [6.891, 2.493, 20.183], [0.098, 4.835, 14.109], [5.93, 4.198, 14.371], [3.576, 9.339, 13.476], [7.808, 2.641, 18.614], [4.607, 8.123, 17.78], [5.779, 8.405, 14.533], [2.732, 9.27, 16.416], [9.86, 9.317, 19.696], [0.084, 6.462, 14.75], [5.205, 0.557, 14.638], [5.466, 0.772, 19.81], [7.252, 5.973, 16.318], [9.069, 4.051, 18.835], [3.338, 7.186, 16.751], [8.342, 0.167, 11.528], [3.356, 2.823, 14.415], [7.877, 6.568, 13.478]]}, "structure_after_r2SCAN": {"cell_angstrom": [10.5, 10.5, 29.0], "elements": "Si Si O O O O O Si O O Si O O O Si O O O Si O O Si Si O O O O Si O O O O Si O Si O Si O Si O O O O O Si O Si Si Si O O Si Si O O O O O O Si O O O O O Si O Si Si O Si O O O O Hf O Hf Hf Hf O O O O O O Hf Hf Hf O O O Hf Hf Hf O O O O O Hf O O O O Hf Hf O O Hf O Hf O O O Hf Hf O O O Hf Hf O O Hf O Hf Hf O Hf O Hf O O O O O O O O O O O O O O Ti Ti O Ce O Ti O O Ti O O O O O O Ti O O Ti O Ce O", "tags": "000111010100000011001001000110110001111011011111100000000101101100010110222122122112112112122112112122221111222212121212121111222122111111112222111111111111111111111111", "positions_angstrom": [[7.484, 8.54, 6.173], [7.099, 0.85, 6.162], [1.597, 6.34, 5.831], [6.494, 1.97, 11.526], [1.376, 9.374, 14.281], [6.168, 10.037, 12.357], [4.735, 9.194, 8.84], [5.441, 9.973, 13.818], [6.748, 2.186, 5.295], [0.545, 0.594, 10.835], [2.865, 2.581, 6.298], [6.34, 3.605, 7.406], [8.898, 7.745, 6.22], [1.711, 3.65, 5.861], [1.023, 4.974, 6.472], [5.766, 0.5, 7.061], [4.913, 3.282, 16.473], [2.157, 4.31, 14.106], [5.43, 6.338, 5.937], [4.28, 2.982, 5.658], [4.069, 1.908, 12.706], [6.027, 9.98, 8.312], [9.657, 0.68, 7.992], [8.091, 4.566, 11.903], [5.428, 6.012, 7.552], [2.886, 7.628, 7.788], [1.308, 4.886, 8.074], [4.768, 5.162, 10.502], [1.586, 6.371, 10.281], [9.919, 5.189, 6.281], [6.621, 0.126, 9.674], [2.29, 7.62, 12.551], [6.574, 5.019, 8.189], [10.076, 2.051, 8.786], [5.82, 3.424, 5.865], [1.763, 2.848, 10.154], [6.935, 0.43, 11.234], [4.901, 4.126, 11.771], [2.68, 7.296, 11.018], [6.456, 7.503, 5.507], [4.306, 2.118, 10.097], [9.854, 5.043, 9.865], [7.07, 8.876, 7.721], [10.603, 5.292, 12.319], [2.727, 8.498, 13.865], [6.224, 5.074, 9.766], [9.598, 4.458, 11.342], [4.974, 2.489, 11.516], [9.796, 10.041, 10.751], [3.097, 2.569, 7.897], [2.08, 8.963, 5.702], [1.762, 10.338, 6.532], [2.645, 7.499, 6.183], [8.332, 1.097, 7.182], [2.472, 10.2, 7.976], [7.482, 9.965, 5.361], [10.321, 6.966, 8.231], [2.652, 8.694, 10.211], [4.007, 6.961, 5.494], [0.568, 5.851, 9.161], [4.168, 6.589, 10.981], [2.395, 1.121, 5.777], [9.497, 9.994, 9.125], [3.662, 4.554, 9.499], [0.201, 0.15, 6.861], [9.241, 6.435, 7.11], [7.943, 5.784, 7.801], [0.352, 2.088, 10.244], [3.154, 8.936, 8.71], [10.084, 8.731, 11.634], [3.162, 3.027, 9.395], [5.884, 4.93, 5.209], [6.334, 4.712, 21.752], [6.336, 8.212, 21.746], [8.861, 1.219, 21.947], [1.167, 8.17, 19.592], [8.858, 8.217, 21.944], [5.077, 1.212, 23.33], [3.459, 2.852, 17.922], [10.327, 4.715, 23.342], [3.607, 8.209, 21.937], [1.745, 3.835, 17.545], [1.911, 6.394, 20.126], [1.086, 1.225, 21.748], [1.996, 2.882, 20.078], [7.42, 10.269, 16.424], [5.078, 4.71, 23.335], [8.574, 6.359, 18.341], [9.952, 8.025, 13.551], [6.367, 2.964, 23.71], [4.866, 1.036, 17.743], [1.083, 4.712, 21.759], [10.327, 8.215, 23.331], [5.386, 4.843, 19.838], [1.367, 4.629, 19.294], [3.928, 2.958, 23.764], [10.646, 10.432, 16.968], [2.312, 1.068, 18.083], [1.119, 9.967, 23.693], [7.608, 3.126, 16.722], [2.495, 9.963, 22.226], [1.085, 8.211, 21.748], [3.611, 1.215, 21.939], [3.928, 9.96, 23.751], [7.728, 6.743, 20.086], [0.987, 1.101, 19.645], [6.352, 1.47, 16.484], [9.837, 1.922, 18.844], [9.177, 6.47, 23.763], [10.33, 1.216, 23.333], [6.338, 1.222, 21.75], [2.491, 2.962, 22.238], [2.647, 1.937, 15.532], [6.367, 9.963, 23.697], [4.764, 6.082, 16.712], [7.743, 6.465, 22.235], [1.725, 10.704, 15.865], [8.859, 4.716, 21.956], [3.211, 7.471, 15.01], [3.929, 6.465, 23.761], [6.256, 8.282, 19.594], [7.746, 9.967, 22.234], [3.597, 4.616, 18.969], [7.57, 9.936, 20.107], [3.688, 9.97, 18.411], [6.873, 4.855, 18.434], [5.076, 8.21, 23.325], [2.491, 6.46, 22.238], [9.18, 9.966, 23.762], [6.339, 4.905, 16.396], [1.118, 6.467, 23.709], [7.743, 2.966, 22.24], [5.092, 10.087, 19.9], [9.336, 4.344, 14.512], [5.04, 6.73, 19.929], [2.377, 9.938, 20.066], [7.314, 1.35, 18.374], [9.974, 2.892, 11.326], [4.938, 2.654, 19.662], [10.231, 7.41, 18.49], [9.179, 2.965, 23.769], [6.367, 6.464, 23.702], [1.119, 2.962, 23.712], [3.608, 4.711, 21.953], [2.575, 8.089, 18.133], [7.652, 8.245, 17.954], [7.459, 8.444, 15.874], [7.941, 5.131, 13.624], [8.994, 8.828, 15.071], [8.908, 10.147, 18.233], [7.548, 2.953, 20.16], [0.492, 5.041, 14.076], [6.331, 4.62, 14.403], [3.899, 9.559, 13.512], [8.404, 3.11, 18.57], [5.11, 8.57, 17.772], [6.092, 8.738, 14.702], [3.273, 9.684, 16.374], [10.4, 9.882, 19.775], [0.498, 6.725, 14.606], [5.594, 0.866, 14.684], [6.07, 1.217, 19.785], [7.741, 6.399, 16.335], [9.673, 4.614, 18.762], [3.816, 7.617, 16.749], [8.512, 0.265, 11.453], [3.859, 3.198, 14.35], [8.35, 6.873, 13.41]]}, "run_times": ["melt and quench of 2 cells with the learned potential PET-MAD, 64 runs (168 atoms): 2,931 to 5,860 s each on 4 vCPUs (AMD EPYC).", "r²SCAN relaxation, 128 runs (168 atoms): 215 to 11,271 s each on 16 vCPUs (AMD EPYC, Intel Xeon).", "HSE06 single point, 4 runs (168 atoms): 455 to 694 s each on 16 vCPUs (AMD EPYC)."]}